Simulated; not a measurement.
{"formula": "Cs2CuHgCl6", "space_group": "I4/mmm", "property": "Bader charges", "method": {"name": "r²SCAN+U+rVV10 (U = 3 eV on Cu), with Bader's analysis of the density", "program": "our DFT code", "known_error": "In our tests on over 100 crystals, our DFT code's and VASP's mean charges of an element differed by 0.01 e in the median, and by about 0.3 e at most, in perchlorates, where our DFT code's match a calculation with all the electrons."}, "notes": ["Sites are numbered by element in the order of the structure's list, and are given only where an element's atoms differ by 0.05 e or more.", "A Bader charge is not an oxidation state: in a salt it's usually smaller, and in an alloy it also counts how the atoms share the space.", "Our own script averages the atoms' charges, and gives any maximum of the density on a bond between two like atoms of a non-metal or metalloid to those atoms.", "The values leave out spin–orbit coupling.", "The remaining notes are on the crystal's structure and ground state.", "In our tests on five chlorides and bromides, the gap in r²SCAN with a U was up to 1.5 eV too narrow.", "r²SCAN+U+rVV10 can choose the wrong magnetic order, or give one to a crystal that really has none."], "structure": {"cell": {"a": 7.309, "c": 10.46}, "sites": [["Cs", "4d", 0, 0.5, 0.25], ["Cu", "2a", 0, 0, 0], ["Hg", "2b", 0, 0, 0.5], ["Cl", "4e", 0, 0, 0.2735], ["Cl", "8h", 0.2214, 0.2214, 0]], "relaxed_in": "r²SCAN+U+rVV10 (U = 3 eV on Cu)", "starting_structure": "a calculated one, made by putting other elements into a structure from the Materials Project or the Crystallography Open Database and relaxing it with the learned potential PET-OMat"}, "values": {"mean_charges_e": {"Cs": 0.88, "Cu": 0.99, "Hg": 0.91, "Cl": -0.61}, "charges_of_unlike_sites_e": {"Cl1": -0.54, "Cl2": -0.64}, "mean_basin_volumes_Å3": {"Cs": 36.6, "Cu": 11.1, "Hg": 20.3, "Cl": 29.1}}, "ground_state": {"method": "r²SCAN+U+rVV10", "program": "our DFT code", "energy_above_hull_meV_per_atom": 0, "magnetic_order": "antiferromagnetic"}, "run_times": {"this_property": ["Our DFT code, r²SCAN+U+rVV10 single point with Bader charges (20 atoms, 108 k-points, spin-polarised): 29 s on 16 vCPUs (AMD EPYC)."]}}